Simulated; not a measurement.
{"layers_of": "NO", "formula": "NO", "series": "Only the coverage changes.", "face": "δ-Ni₂Si(100)", "about": "Part of a network of reactions for the thermal atomic layer deposition of Ni2Si on itself. The slab was cut from the crystal at rev-vdW-DF2's lattice (a = 5.016, b = 3.715, c = 7.040 Å), and is 6.9 Å thick, with its lowest 44% of atoms held and Ni outermost. In rev-vdW-DF2 it had the lowest surface energy, by only 1 to 3%, of 57 endings of 9 low-index faces that aren't polar, each in its smallest cell, at chemical potentials midway between those of the film's equilibria with its two neighbouring solids. In rev-vdW-DF2's tests of this slab with Cl, CO and an adatom, a finer k-mesh than the energies' moved an energy of adsorption by up to 0.007 eV (0.5%), a wider cell (where the site was the same) by 0.009 eV (0.7%), and more held layers by 0.07 eV (5.0%), where the percentages are of those energies' mean size. The film is taken to be this form of the crystal, though it may grow in another, or be amorphous.", "method": "Plane-wave PAW DFT in our DFT code. rev-vdW-DF2 made the structures and vibrations, from starts that learned potentials proposed, and r²SCAN+rVV10, optB88-vdW and RPBE are single points on those structures. optB88-vdW is close kin to rev-vdW-DF2, so their agreement shows little. RPBE has no dispersion, so it binds large fragments too weakly, to the slab and to each other. A star marks what is adsorbed. Energies are electronic, with no zero-point energy unless they say so. PET-MAD ran with D3 dispersion. The slab is Ni48Si24, with its lowest 32 atoms held, in a cell of 1.05 nm² by 22.5 Å, with a dipole correction. Its k-mesh is 2×2 shifted for structures and 3×3 for energies, which are extrapolated from a Gaussian smearing of 0.2 eV. Each energy had a search for lower electronic states. rev-vdW-DF2's also tested for a magnet, and the other methods have spin only where it found one. Each layer is the lowest that was found with every copy whole and touching the slab, and with no atom of the slab over about 1.8 Å from its site. It has to repeat with the cell, so an order that doesn't fit is missed. Copies may not come within bonding distance, of about 1.25 single bonds, except by metal, Si or B atoms, or as bare P. Nothing here tests a layer against breaking up, or against a compound of the film.", "known_errors": ["Against 9 binding energies of H, O and small molecules on Ru, Rh and Ir, derived from measurements, the mean absolute error was 0.33 eV (29% of the mean size) in rev-vdW-DF2, 0.49 (43%) in r²SCAN+rVV10, 0.33 (29%) in optB88-vdW and 0.29 (25%) in RPBE. In rev-vdW-DF2, all of them were too strong. RPBE's error is mostly that of NH₃ and two alkanes, which it binds too weakly or not at all. In rev-vdW-DF2, 7 differences between them of over 0.2 eV (0.61 on average) were 25% off, and 100% had the right sign. So rev-vdW-DF2 missed our pass mark (0.2 eV and 25%, with differences under 50% off and 85% right in sign). Trends between faces are barely tested. No measured case had a halogen, a precursor or a large ligand, or was on Mo or a compound.", "Against the 7 densest layers seen in vacuum on Ru and Rh, the mean absolute error was 0.10 of a layer (17% of the mean size) in rev-vdW-DF2, 0.14 (23%) in r²SCAN+rVV10, 0.10 (17%) in optB88-vdW and 0.08 (14%) in RPBE. Ours end where one more molecule binds by under 30 kT, partly at assumed temperatures, and Cl's and Br's were 56% and 31% too dense in rev-vdW-DF2, though slow sticking may limit the measured ones. Against 2 measured falls of binding with coverage on Ru, the mean absolute error was 0.18 eV (41% of the mean size) in rev-vdW-DF2, 0.15 (34%) in r²SCAN+rVV10, 0.18 (40%) in optB88-vdW and 0.07 (16%) in RPBE. So rev-vdW-DF2 met our pass mark (20% in the layers, and 0.2 eV and 50% in the falls). No measured case was of a large ligand, or on Mo or a compound.", "For 42 random fragments and faces, a search twice as long from another seed differed by 0.010 eV a copy on average over 216 counts (4% of their mean change with coverage), and 0.24 at worst, where no atom of the slab had moved by over 0.8 Å. Where one had, it was 0.037 eV a copy on average over 69 counts (11% of their mean change with coverage), and 0.23 at worst.", "In 54 random cases with no spin in the narrower cells, VASP's r²SCAN+rVV10 gave the changes in a copy's mean energy with coverage within 0.011 eV of this program's on average (2.4% of their mean size), and 0.05 eV at worst."], "search": "At each count the learned potential PET-MAD began 64 to 96 relaxations, of ordered and random arrangements and of changes to the lowest. Another learned potential also ranked the lowest, with short anneals. DFT relaxed up to 5 of each count, and a lower one may exist.", "reaction": "NO(g) → NO*", "how_to_read": "A further copy's energy is the mean for those added since the row before. Structures have z from the clean slab's highest atom. Only the last listed copy vibrates, with everything else still, and it needn't be a typical one.", "clean_face_in_rev-vdW-DF2": {"sides_Å": [[10.24, 0.0], [-0.55, 10.22]], "repeats_of_its_smallest_cell": 4, "work_function_eV": 4.95, "highest_atoms_Å": "Ni 7.19 0.84 -2.36; Ni 4.50 3.40 -2.36; Ni 9.34 8.51 -2.36; Ni 1.80 5.95 -2.36; Ni 5.19 6.83 -1.86; Ni 2.49 9.38 -1.86; Ni 7.89 4.27 -1.86; Ni 0.35 1.72 -1.85; Ni 6.86 8.59 -1.33; Ni 4.71 0.92 -1.33; Ni 9.55 6.03 -1.33; Ni 2.01 3.48 -1.33; Si 8.38 10.20 -0.63; Si 6.24 2.53 -0.63; Si 0.85 7.64 -0.63; Si 3.54 5.09 -0.63; Si 4.67 8.98 -0.65; Si 2.52 1.31 -0.65; Si 7.36 6.42 -0.64; Si -0.17 3.87 -0.65; Ni 3.08 7.30 -0.69; Ni 0.39 9.86 -0.69; Ni 5.78 4.75 -0.69; Ni 8.47 2.20 -0.69; Ni 6.74 0.36 0.00; Ni 4.04 2.91 0.00; Ni 8.88 8.02 0.00; Ni 1.34 5.47 0.00"}, "layers": [{"copies": 1, "per_nm²": 1.0, "each_further_copy_eV": {"rev-vdW-DF2": -2.17, "r²SCAN+rVV10": -2.19, "optB88-vdW": -2.08, "RPBE": -1.77, "range": "0.42 eV, 20% of their mean size (0.11 eV without RPBE)", "signs": "agree"}, "in_rev-vdW-DF2": {"copies_by_their_bonds": {"N to 1 Ni": 1}, "bonds_to_the_slab_Å": {"N–Ni": "1.67"}, "mean_bader_charge_e": -0.23, "work_function_eV": 4.87, "largest_move_of_a_slab_atom_Å": 0.16, "the_last_copy's_wavenumbers_cm-1": "31 34 296 307 464 1816", "structure_Å": "N 6.75 0.36 1.83; O 6.70 0.30 2.99"}}, {"copies": 4, "per_nm²": 3.8, "each_further_copy_eV": {"rev-vdW-DF2": -2.22, "r²SCAN+rVV10": -2.26, "optB88-vdW": -2.14, "RPBE": -1.78, "range": "0.48 eV, 23% of their mean size (0.12 eV without RPBE)", "signs": "agree"}, "mean_of_all_copies_eV": {"rev-vdW-DF2": -2.21, "r²SCAN+rVV10": -2.24, "optB88-vdW": -2.12, "RPBE": -1.78}, "in_rev-vdW-DF2": {"copies_by_their_bonds": {"N to 1 Ni": 4}, "bonds_to_the_slab_Å": {"N–Ni": "1.67"}, "to_the_nearest_other_copy_Å": "3.19 to 3.53", "mean_bader_charge_e": -0.25, "work_function_eV": 4.82, "largest_move_of_a_slab_atom_Å": 0.27, "the_last_copy's_wavenumbers_cm-1": "35 36 282 309 469 1794", "structure_Å": "N 1.29 5.56 1.79; O 1.10 5.63 2.94; N 8.97 7.99 1.79; O 9.03 7.82 2.94; N 6.91 0.28 1.79; O 7.09 0.05 2.92; N 3.96 3.08 1.79; O 3.71 3.25 2.92"}}, {"copies": 5, "per_nm²": 4.8, "each_further_copy_eV": {"rev-vdW-DF2": -1.62, "r²SCAN+rVV10": -1.51, "optB88-vdW": -1.65, "RPBE": -1.18, "range": "0.47 eV, 32% of their mean size (0.14 eV without RPBE)", "signs": "agree"}, "mean_of_all_copies_eV": {"rev-vdW-DF2": -2.09, "r²SCAN+rVV10": -2.1, "optB88-vdW": -2.03, "RPBE": -1.66}, "in_rev-vdW-DF2": {"copies_by_their_bonds": {"N to 1 Ni": 5}, "bonds_to_the_slab_Å": {"N–Ni": "1.67 to 1.69"}, "to_the_nearest_other_copy_Å": "2.96 to 3.44", "mean_bader_charge_e": -0.25, "work_function_eV": 4.82, "largest_move_of_a_slab_atom_Å": 0.61, "the_last_copy's_wavenumbers_cm-1": "41 60 231 302 446 1749", "structure_Å": "N 1.60 5.37 1.78; O 1.94 5.11 2.86; N 8.75 8.12 1.78; O 8.47 8.21 2.91; N 6.72 0.40 1.79; O 6.59 0.43 2.95; N 4.10 2.73 1.82; O 4.35 2.48 2.94; N 6.18 4.81 1.58; O 6.64 4.53 2.61"}}, {"copies": 6, "per_nm²": 5.7, "each_further_copy_eV": {"rev-vdW-DF2": -1.49, "r²SCAN+rVV10": -1.44, "optB88-vdW": -1.47, "RPBE": -0.85, "range": "0.64 eV, 49% of their mean size (0.05 eV without RPBE)", "signs": "agree"}, "mean_of_all_copies_eV": {"rev-vdW-DF2": -1.99, "r²SCAN+rVV10": -1.99, "optB88-vdW": -1.94, "RPBE": -1.52}, "in_rev-vdW-DF2": {"copies_by_their_bonds": {"N to 1 Ni": 5, "N to 1 Ni and 1 Si": 1}, "bonds_to_the_slab_Å": {"N–Ni": "1.67 to 1.82", "N–Si": "1.83"}, "to_the_nearest_other_copy_Å": "2.94 to 3.51", "mean_bader_charge_e": -0.34, "work_function_eV": 4.98, "largest_move_of_a_slab_atom_Å": 0.58, "the_last_copy_is_bonded": "N to 1 Ni and 1 Si", "the_last_copy's_wavenumbers_cm-1": "59 183 294 359 490 1428", "structure_Å": "N 6.07 4.96 1.56; O 6.42 4.77 2.65; N 1.58 5.33 1.79; O 1.93 5.04 2.86; N 7.00 0.31 1.80; O 7.36 0.15 2.89; N 4.16 2.74 1.82; O 4.53 2.49 2.90; N 9.04 7.90 1.79; O 9.25 7.60 2.89; N 4.05 8.07 0.74; O 4.36 7.80 1.90"}}, {"copies": 8, "per_nm²": 7.6, "each_further_copy_eV": {"rev-vdW-DF2": -1.55, "r²SCAN+rVV10": -1.49, "optB88-vdW": -1.55, "RPBE": -0.9, "range": "0.65 eV, 47% of their mean size (0.06 eV without RPBE)", "signs": "agree"}, "mean_of_all_copies_eV": {"rev-vdW-DF2": -1.88, "r²SCAN+rVV10": -1.86, "optB88-vdW": -1.84, "RPBE": -1.37}, "in_rev-vdW-DF2": {"copies_by_their_bonds": {"N to 1 Ni": 5, "N to 1 Ni and 1 Si": 2, "N to 2 Ni": 1}, "bonds_to_the_slab_Å": {"N–Ni": "1.67 to 1.87", "N–Si": "1.83 to 1.86"}, "to_the_nearest_other_copy_Å": "2.66 to 3.13", "mean_bader_charge_e": -0.4, "work_function_eV": 5.26, "largest_move_of_a_slab_atom_Å": 0.59, "the_last_copy_is_bonded": "N to 1 Ni", "the_last_copy's_wavenumbers_cm-1": "66 144 266 329 431 1746", "structure_Å": "N 3.47 7.42 1.56; O 3.93 7.02 2.56; N 7.78 7.10 0.93; O 7.36 6.93 2.06; N 6.69 0.24 1.77; O 6.47 0.15 2.90; N 9.32 3.07 0.71; O 9.33 3.13 1.93; N -0.09 9.09 1.24; O 0.38 8.97 2.32; N 1.46 5.32 1.79; O 1.87 5.09 2.86; N 4.00 2.61 1.81; O 4.26 2.32 2.91; N 6.12 4.63 1.58; O 6.44 4.13 2.58"}}, {"copies": 10, "per_nm²": 9.6, "each_further_copy_eV": {"rev-vdW-DF2": -1.2, "r²SCAN+rVV10": -1.18, "optB88-vdW": -1.19, "RPBE": -0.34, "range": "0.86 eV, 88% of their mean size (0.02 eV without RPBE)", "signs": "agree"}, "mean_of_all_copies_eV": {"rev-vdW-DF2": -1.75, "r²SCAN+rVV10": -1.73, "optB88-vdW": -1.71, "RPBE": -1.16}, "in_rev-vdW-DF2": {"copies_by_their_bonds": {"N to 1 Ni": 4, "N to 1 Ni and 1 Si": 4, "N to 2 Ni": 2}, "bonds_to_the_slab_Å": {"N–Ni": "1.69 to 1.86", "N–Si": "1.81 to 1.84"}, "to_the_nearest_other_copy_Å": "2.54 to 2.76", "mean_bader_charge_e": -0.48, "work_function_eV": 5.61, "largest_move_of_a_slab_atom_Å": 0.63, "the_last_copy_is_bonded": "N to 1 Ni", "the_last_copy's_wavenumbers_cm-1": "74 170 275 346 428 1740", "structure_Å": "N 2.98 7.63 1.55; O 2.46 7.96 2.54; N 7.92 6.76 0.89; O 7.79 6.37 2.04; N 5.32 9.21 0.87; O 5.26 8.74 2.00; N 1.95 0.66 0.87; O 2.17 0.80 2.06; N 7.67 1.22 1.38; O 7.79 1.30 2.55; N 9.55 3.17 0.88; O 9.84 3.27 2.05; N -0.59 9.04 1.36; O -0.56 9.20 2.53; N 0.99 5.55 1.76; O 0.77 5.98 2.81; N 3.74 2.93 1.78; O 3.52 3.37 2.83; N 5.64 5.10 1.57; O 5.07 5.43 2.53"}}, {"copies": 12, "per_nm²": 11.5, "mean_of_all_copies_eV": {"rev-vdW-DF2": -1.57, "r²SCAN+rVV10": -1.55, "optB88-vdW": -1.53, "RPBE": -0.89}, "in_rev-vdW-DF2": {"copies_by_their_bonds": {"N to 2 Ni": 6, "N to 1 Ni and 1 Si": 4, "N to 2 Ni and 1 Si": 2}, "bonds_to_the_slab_Å": {"N–Ni": "1.81 to 2.04", "N–Si": "1.86 to 1.97"}, "to_the_nearest_other_copy_Å": "2.36 to 2.83", "mean_bader_charge_e": -0.53, "work_function_eV": 5.97, "largest_move_of_a_slab_atom_Å": 0.9, "the_last_copy_is_bonded": "N to 2 Ni", "the_last_copy's_wavenumbers_cm-1": "151 180 275 407 461 1628", "structure_Å": "N 7.38 1.83 1.28; O 7.31 2.27 2.38; N 0.09 8.74 1.28; O 0.53 8.70 2.38; N 9.84 2.96 0.94; O 9.74 3.29 2.10; N 1.63 1.04 0.94; O 1.96 0.96 2.10; N 4.11 1.67 0.54; O 4.27 1.17 1.66; N 0.10 5.48 0.54; O -0.41 5.60 1.66; N 5.41 4.33 1.17; O 5.71 4.43 2.31; N 2.68 6.91 1.17; O 2.76 7.22 2.31; N 2.63 4.13 1.64; O 2.51 4.00 2.81; N 7.60 7.16 1.04; O 7.01 6.92 2.07; N 5.39 9.25 1.04; O 5.18 8.65 2.07; N 7.91 9.69 2.11; O 7.45 9.21 3.07"}}, {"copies": 14, "per_nm²": 13.4, "mean_of_all_copies_eV": {"rev-vdW-DF2": -1.45, "r²SCAN+rVV10": -1.42, "optB88-vdW": -1.43, "RPBE": -0.74}, "in_rev-vdW-DF2": {"copies_by_their_bonds": {"N to 1 Ni": 6, "N to 2 Ni and 1 Si": 4, "N to 1 Ni and 1 Si": 3, "N to 2 Ni": 1}, "bonds_to_the_slab_Å": {"N–Ni": "1.71 to 2.04", "N–Si": "1.83 to 1.94"}, "to_the_nearest_other_copy_Å": "2.29 to 2.73", "mean_bader_charge_e": -0.51, "work_function_eV": 5.62, "largest_move_of_a_slab_atom_Å": 1.61, "the_last_copy_is_bonded": "N to 1 Ni and 1 Si", "the_last_copy's_wavenumbers_cm-1": "140 237 292 371 514 1450", "structure_Å": "N 7.38 9.90 2.24; O 6.83 10.36 3.15; N 9.78 4.90 0.45; O 9.16 4.99 1.54; N 3.18 7.66 1.45; O 3.10 8.06 2.53; N 9.98 1.93 2.08; O 9.71 2.46 3.07; N 6.75 4.64 1.56; O 6.43 5.01 2.60; N 7.54 2.00 0.79; O 7.19 2.42 1.92; N 2.46 2.78 0.51; O 1.97 2.94 1.64; N 5.71 -0.35 0.78; O 5.14 -0.13 1.85; N 4.24 4.75 0.82; O 3.99 5.14 1.97; N 4.76 2.26 1.96; O 4.39 2.64 2.98; N 9.92 8.82 1.31; O 10.15 8.71 2.47; N 1.65 5.66 1.83; O 1.20 5.84 2.88; N 7.50 7.29 0.91; O 6.99 7.41 2.01; N 2.35 0.31 1.01; O 2.25 0.61 2.18"}}, {"copies": 16, "per_nm²": 15.3, "mean_of_all_copies_eV": {"rev-vdW-DF2": -1.28, "r²SCAN+rVV10": -1.25, "optB88-vdW": -1.26, "RPBE": -0.51}, "in_rev-vdW-DF2": {"copies_by_their_bonds": {"N to 1 Ni": 7, "N to 2 Ni and 1 Si": 6, "N to 1 Ni and 1 Si": 2, "N to 2 Ni": 1}, "bonds_to_the_slab_Å": {"N–Ni": "1.79 to 2.17", "N–Si": "1.79 to 1.96"}, "to_the_nearest_other_copy_Å": "2.07 to 2.36", "mean_bader_charge_e": -0.5, "work_function_eV": 5.62, "largest_move_of_a_slab_atom_Å": 1.4, "the_last_copy_is_bonded": "N to 2 Ni", "the_last_copy's_wavenumbers_cm-1": "179 206 337 374 571 1643", "structure_Å": "N 6.86 9.78 2.11; O 6.20 10.06 3.01; N 7.41 7.39 0.65; O 6.83 7.45 1.74; N 7.05 1.90 0.76; O 6.94 2.31 1.92; N 1.53 7.30 0.79; O 1.30 7.63 1.98; N 2.49 2.40 0.53; O 1.96 2.55 1.66; N 4.76 10.11 0.49; O 4.14 10.29 1.57; N 9.87 5.36 0.47; O 9.31 5.58 1.55; N 6.84 4.62 1.58; O 6.56 5.06 2.60; N 4.70 2.30 1.98; O 4.19 2.56 2.98; N 4.09 7.41 1.51; O 3.84 7.93 2.50; N 1.81 4.84 1.97; O 1.23 5.10 2.93; N 4.34 4.72 0.85; O 4.14 5.11 2.01; N 10.49 1.24 1.78; O 10.21 1.21 2.91; N 9.54 2.92 1.04; O 9.10 3.37 2.06; N 2.28 -0.43 2.04; O 2.23 -0.10 3.15; N 9.51 8.77 1.70; O 9.12 8.74 2.81"}}], "denser_layers": "With 17 copies PET-MAD's relaxations left no such layer: two copies came within bonding distance (22 starts); a copy rose out of contact with the slab (6 starts); one of the slab's atoms left its site (4 starts). DFT didn't try that count. So the last row is where the search ended, and a real layer may saturate before or after it.", "lower_structures": ["In rev-vdW-DF2, with 16 in the cell, a start in which a copy rose out of contact with the slab ended 0.41 eV a cell lower, so that layer is at best metastable."], "whether_the_methods_agree_on_further_copies": {"margin_eV": 0.05, "on_each_member's_sign": {"agree": 6, "disagree": 0}, "on_each_pair's_order": {"agree": 12, "disagree": 0, "too_close_to_tell": 3}}, "doubts": ["Some of these results are doubtful; see the notes after them."], "notes_on_the_results": {"doubts": ["With 12, 14, 16 in the cell, atoms of the slab move by up to 1.6 Å, which the listed structures don't show. So those energies include a lifting of atoms or a rebuilding of the face, which wasn't searched for itself. They can lie several eV a cell above the lowest, so no further copy's energy is listed between such a row and the next."]}, "run_times": ["a search for a fragment's layers with the learned potential PET-MAD (112 atoms): 3,574 s on 16 vCPUs (AMD EPYC).", "anneals by molecular dynamics, and relaxations with a learned potential, and not DFT, 9 runs (74 to 104 atoms): 94 to 182 s each on one shared H100.", "relaxations with a learned potential, and not DFT, 9 runs (74 to 104 atoms): 2 to 3 s each on one shared H100.", "rev-vdW-DF2 relaxation of a slab in our DFT code, 39 runs (72 to 104 atoms): 23 to 250 s each on 16 vCPUs (AMD EPYC).", "rev-vdW-DF2 single point on a slab in our DFT code, with a search for lower electronic states, 11 runs (72 to 104 atoms): 21 to 380 s each on 16 vCPUs (AMD EPYC).", "r²SCAN+rVV10 single point on a slab in our DFT code, with a search for lower electronic states, 10 runs (72 to 104 atoms): 89 to 249 s each on 16 vCPUs (AMD EPYC, Intel Xeon).", "optB88-vdW single point on a slab in our DFT code, with a search for lower electronic states, 10 runs (72 to 104 atoms): 32 to 66 s each on 16 vCPUs (AMD EPYC).", "RPBE single point on a slab in our DFT code, with a search for lower electronic states, 10 runs (72 to 104 atoms): 26 to 67 s each on 16 vCPUs (AMD EPYC).", "rev-vdW-DF2 force constants of an adsorbate by finite differences in our DFT code, 9 runs (74 to 104 atoms): 171 to 232 s each on 16 vCPUs (AMD EPYC)."]}